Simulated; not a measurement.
{"formula": "CaScSe2", "space_group": "R-3m", "property": "electric field gradients and quadrupole couplings", "method": {"name": "r²SCAN", "program": "dft", "known_error": "In our tests on 74 crystals, 83 quadrupole couplings of various elements lay typically 10% from the measured ones, and within 25% four times in five, though small ones can be far off."}, "notes": ["The gradients are for atoms at rest. Vzz is the tensor's principal value of largest size. A coupling is the size of eQVzz/h, for the isotope's tabulated quadrupole moment Q (Stone, IAEA, INDC(NDS)-0833, 2021)."], "caution": "Some of these results are doubtful; see the notes after them.", "values": {"sites": {"Ca": {"Vzz_1e21_V_per_m2": -0.3, "asymmetry": 0.0, "isotope": "43Ca", "quadrupole_coupling_size_MHz": 0.299, "highest_NQR_line_MHz": 0.064}, "Sc": {"Vzz_1e21_V_per_m2": -0.26, "asymmetry": 0.0, "Vzz_axis": "along c", "isotope": "45Sc", "quadrupole_coupling_size_MHz": 1.39, "highest_NQR_line_MHz": 0.298}, "Se": {"Vzz_1e21_V_per_m2": -0.21, "asymmetry": 0.0}}}, "structure": {"cell": {"a": 3.981, "c": 19.925}, "sites": [["Ca", "3a", 0, 0, 0], ["Sc", "3b", 0, 0, 0.5], ["Se", "6c", 0, 0, 0.2442]], "relaxed_in": "r²SCAN", "starting_structure": "a calculated one from the Alexandria database"}, "ground_state": {"method": "r²SCAN", "program": "dft", "energy_above_hull_meV_per_atom": 50, "magnetic_order": "none"}, "notes_on_the_results": {"notes": ["At Ca and Se, a coarser mesh of k-points may change the gradient by up to a quarter, or by 0.04 × 10²¹ V/m² where it is small."]}, "run_times": {"this_property": ["r²SCAN single point with electric field gradients, 2 runs (4 atoms): 19 s (5,324 k-points) and 44 s (10,976 k-points) on 16 vCPUs (Intel Xeon)."]}}